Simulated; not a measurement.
{"formula": "K3Cu3As2", "space_group": "R-3m", "property": "lattice thermal conductivity", "of": {"temperature_K": 600}, "method": {"name": "the phonons' Boltzmann equation with three-phonon, four-phonon and isotope scattering, and wave-like tunnelling between branches, on forces from r²SCAN", "program": "The DFT code, phono3py 4.13 and FourPhonon 1.3, with our own scripts for the force constants", "known_error": "In our tests near 300 K, some in PBEsol, crystals that were too anharmonic for this method or had imaginary modes came out at 0.3 to 4 times the measured value."}, "notes": ["The crystal is taken as perfectly ordered, and any mixing of its elements on one kind of site, as in a solid solution, would usually lower the conductivity, and greatly if their masses differ widely.", "An element's sites are numbered in the order in which the structure lists them.", "Wavevectors q are in the reciprocal axes of the conventional cell.", "The remaining notes are on the crystal's structure and ground state.", "The gap in r²SCAN is typically 20 to 30% too narrow, by our tests."], "caution": "Some of these results are doubtful; see the notes after them.", "structure": {"cell": {"a": 5.749, "c": 20.505}, "sites": [["K", "3a", 0, 0, 0], ["K", "6c", 0, 0, 0.4105], ["Cu", "9d", 0.5, 0, 0.5], ["As", "6c", 0, 0, 0.2469]], "relaxed_in": "r²SCAN", "starting_structure": "a calculated one from the Materials Project"}, "values": {"conductivity_W_per_m_K": null}, "ground_state": {"method": "r²SCAN", "program": "dft", "energy_above_hull_meV_per_atom": 0, "magnetic_order": "none"}, "notes_on_the_results": {"notes": ["The conductivity isn't settled, since in displacements as large as thermal motion's at 600 K the cubic forces are 36.5% of the harmonic ones, and we trust force constants of the lattice at rest only up to 30%. The fitted force constants give no imaginary phonon.", "Its phonons' widths are on average 23.5% of their frequencies, counting none as over 100%, where we trust this perturbation theory only up to 8%. Without four-phonon scattering, whose calculated rates are unsure once they are so high, the mean width would be 6.2%. The solution itself came to 0.41 W/(m K), as a mean over directions. That and the figures below may be far off, and count as no values. In our tests, crystals that were too anharmonic mostly came out at 0.4 to 0.9 times their measured conductivities, but CuI at 4 times. The force constants were fitted to the forces in 108 randomly displaced supercells, with Born charges found by perturbation theory with r²SCAN.", "By direction, the solution came to 0.41 W/(m K) in the plane of a and b, and 0.39 along c.", "The heat capacity is 1.68 MJ/(m³ K). In displacements as large as classical thermal motion's, the cubic forces are 37% of the harmonic ones. The strongest bonds set that figure, which says little of a loosely held atom. Over all the modes, most of which carry little heat, the phonons' widths are on average 23.5% of their frequencies, and would be 6.2% without four-phonon scattering. Four-phonon collisions make 37% of the scattering of those that carry the heat.", "Half of the heat is carried by phonons below 28 cm⁻¹, and nine tenths below 131, in a spectrum that reaches 298 and whose widest gap runs from 210 to 247. Half is carried by free paths of over 4.7 nm, in modes that hold 0.53% of the heat capacity. Half is carried by phonons that are faster than 2.2 km/s, and half by those that live longer than 1.9 ps. These medians follow whichever modes still carry the heat, so more scattering can raise them.", "By frequency, in steps of 20 cm⁻¹ from zero, the shares of the heat are 34, 34, 8, 2, 5, 3, 5, 2 and 1%, with 4% above 180. By branch, counted from the lowest at each wavevector, the first 6 carry 22, 30, 24, 0, 0 and 1%, and the other 18 together 22%.", "These are the 8 modes with the largest shares of the heat on this mesh of 1,521 wavevectors, each with its number of equivalent wavevectors, its frequency, speed and lifetime, and their joint share: branch 3 at q = (1/13, 0, 0), ×6, 18 cm⁻¹, 3.7 km/s, 7.8 ps, 7.0%; branch 2 at q = (1/13, 0, 0), ×6, 10 cm⁻¹, 2.4 km/s, 16 ps, 6.1%; branch 1 at q = (1/13, 0, 0), ×6, 9 cm⁻¹, 2.3 km/s, 10 ps, 3.5%; branch 3 at q = (0, 0, 1/3), ×2, 20 cm⁻¹, 3.6 km/s, 8.0 ps, 2.6%; branch 3 at q = (0, 1/13, 1/3), ×6, 29 cm⁻¹, 3.5 km/s, 3.5 ps, 2.6%; branch 2 at q = (1/13, 0, 1/3), ×6, 19 cm⁻¹, 2.4 km/s, 7.1 ps, 2.5%; branch 2 at q = (0, 1/13, 1/3), ×6, 15 cm⁻¹, 2.3 km/s, 7.9 ps, 2.5%; branch 3 at q = (1/13, 0, 1/3), ×6, 24 cm⁻¹, 3.3 km/s, 3.4 ps, 2.2%. The modes nearest Γ also stand for the longer waves that the mesh misses, so their shares, and those of the lowest frequencies, depend on the mesh. The four-phonon rates are sampled at random, so the lifetime and share of a mode that is scattered mostly that way can be far off.", "It would be 48% higher without four-phonon scattering, the same with one isotope of each element, and the same by relaxation times. Tunnelling between modes gives 46% of it, or 0.19 W/(m K), which is left out of the shares of the heat above. Our own correction for the longest sound waves, which phono3py's mesh samples poorly, gives 8% of the conductivity. In grains of 100 nm, whose walls scatter every phonon, it is 0.39 W/(m K), or 95% as much. That includes 0.19 W/(m K) of tunnelling, which was calculated again with the walls' scattering added to the modes' widths. Of the heat in those grains, tunnelling aside, half is carried below 30 cm⁻¹ and nine tenths below 135, and the lowest three branches carry 74%. With tunnelling, the conductivity within such a grain is 0.40 W/(m K) along a, 0.40 along b and 0.37 along c. Tunnelling isn't calculated again for the mean values without four-phonon scattering and with one isotope of each element, but is held at 0.19 W/(m K).", "By the fitted force constants, the lowest optical mode at Γ is 58 cm⁻¹, with 70% of its kinetic energy on Cu and 21% on As; and the lowest mode of the waves that double the cell, at q = (0, 1/2, 1), is 35 cm⁻¹, moving the atoms mostly perpendicular to c, with 47% of its kinetic energy on Cu, 42% on As and 11% on K (11% on K2). Under 40 cm⁻¹ the fit can be off by tens of cm⁻¹, and can hide a weak instability. A mode can be low because its atoms are heavy, so these shares needn't show which atom is held most loosely.", "At 600 K its phonons are strongly damped. Heat then also shifts their frequencies, which is left out, and can change the value by a third or more.", "A separate calculation of its harmonic spectrum, by frozen waves, found no imaginary mode at its own wavevectors."]}, "run_times": {"this_property": ["Drawing of randomly displaced supercells: 1 s on 4 vCPUs (Intel Xeon).", "r²SCAN single point, 68 runs: from 11 s (32 atoms, 12 k-points) to 29 s (40 atoms, 18 k-points) on 16 vCPUs, summing to 17 min.", "r²SCAN single point, 44 runs: from 20 s (24 atoms, 9 k-points) to 40 s (24 atoms, 18 k-points) on 4 vCPUs (AMD EPYC), summing to 21 min.", "r²SCAN DFPT permittivity and Born charges with their ground state (8 atoms, 196 k-points, further k-points of its own for the field's response): 23 s on 16 vCPUs (AMD EPYC).", "phono3py and FourPhonon, phonon Boltzmann transport with three-phonon scattering and randomly sampled four-phonon processes, after a fit of force constants to given forces (8 atoms, 1,521 three-phonon q-points): 3.3 min on 16 vCPUs (Intel Xeon).", "Together these used 6.8 vCPU-hours."]}}